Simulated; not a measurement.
{"film": "amorphous InGaZnO₄ (cooled at 3 K/ps)", "defect": "an oxygen vacancy", "method": "Plane-wave PAW DFT in VASP 6.6.1, with the potentials In_d, Ga_d_GW, Zn, O and H, at 450 eV, in a periodic amorphous cell of about 72 metal atoms, made self-consistent at the one k-point (¼, ¼, ¼). Each run begins with a rough one in PBEsol, which in a charged cell gives a BRMIX warning, as it starts from neutral atoms. Every run is a single point at a structure that r²SCAN relaxed in our DFT code, in a cell that a learned potential had quenched. A defect's structure is a minimum from a search about one site. It needn't be the lowest there, nor its charge the stable one. The cell has one defect for about 100 O, and a uniform background cancels any charge. Its O are matched to the perfect film's by the least movement, which also names any vacant site, and a distance from the defect is from the nearest of that site and its H. r²SCAN and LAK are meta-GGAs, and HSE06 is a screened hybrid. A shift is a core electron's binding energy, as XPS sees it, less its element's mean in the perfect cell. An initial-state shift has no hole, and is that of the depth of r²SCAN's 1s level, for the metals too. A shift with the hole comes from the cost in total energy of taking an electron from one atom's O 1s, In 3d, Ga 2p or Zn 2p shell and out of the cell, while the valence electrons relax, without spin, and the atoms and the other core electrons are held. That cost less the 1s level's depth is set against its mean over eight O, or two atoms of that metal, drawn at random from the perfect cell, and the difference is added to the initial-state shift. A defect's cell is aligned with the perfect one on the levels of the half of the atoms that lie furthest from the defect. The atoms described are any hydroxyl's O, the nearest metal to any H on metal and, where electrons are trapped, the nearby metal or pair of metals whose spheres gain most s electrons in r²SCAN. Beside an H, those must also match the metals that hold the electrons in our DFT code. If that leaves no O or no metal, the most changed one is added, which is that within 4 Å whose 1s level the defect moves most, up or down. In, Ga and Zn count as bonded to O within 2.65, 2.35 and 2.5 Å, and to H within 2.45, 2.2 and 2.25, and H to O within 1.3.", "film's_making": "The film is modelled by 8 cubic, periodic and stoichiometric cells of 168 atoms, with no surface and no hydrogen of their own. A learned potential cooled each from a melt, at 3 K/ps from 1,900 to 700 K, at no pressure. r²SCAN relaxed the cells to zero pressure, though a cube keeps a shear stress of about 1 GPa, and aged them: it put a vacancy (neutral, and +2) or a proton at each O, or a hydride beside each metal atom, relaxed, undid that and relaxed again, and kept any form that was over 0.04 eV lower with no O–O or metal–metal bond. A wider search can still find lower ones. A sputtered or ALD film isn't made so, and its structure may differ.", "known_errors": "An initial-state shift can have the wrong sign beside a defect: in our first 450 or so defects, r²SCAN's hole added 0.4 to 1.0 eV at a hydroxyl, and took 0.3 to 1.0 eV from a metal with trapped electrons, 0.2 ± 0.1 from a hydride's metal and 0.1 ± 0.2 from an O beside a vacancy. Beside a charged defect that was alone, with no free carriers, the shifts would be roughly 0.2 eV higher for each positive charge and lower for each negative one, which can be 100% of them, and that isn't added. The few drawn atoms leave the zero of the shifts with a hole unsure by about 0.04 eV, or 8% of a shift of 0.5 eV. In five defects' cells, a cutoff of 600 eV or four k-points moved r²SCAN's shifts by at most 0.01 eV, or 2% of their mean size. Between gases, such shifts were within about 5% of those of PySCF with all electrons, though each metal had only two or three gases. No larger cell was tried, and no second code has repeated a film.", "lab_check": "Against hydroxyls' measured O 1s shifts in eight crystalline hydroxides and oxyhydroxides, r²SCAN's were 14% (0.16 eV) off on average, mostly too small, which passes our bar of 25%. LAK's and HSE06's were 12% off. In amorphous InGaZnO₄, ZnGa₂O₄ and ZnAl₂O₄, seven separations of O 1s from a metal's line, less the same in that metal's own oxide, were 92% (0.23 eV) off in r²SCAN, which misses that bar, though the sources themselves scatter by 0.1 to 0.3 eV. The shifts of metal–metal bonds in GaSe and InSe had the right sign and were 33% too small, but are too few for a test. No shift at a vacancy or a hydride was checked.", "series": "XPS shifts: oxygen vacancies in amorphous InGaZnO₄ (cooled at 3 K/ps)", "cell": {"name": "cell 4, site 108", "atoms_with_no_defect": "In24 Ga24 Zn24 O96", "side_Å": 12.76, "film's_density_g/cm³": 5.88}, "charge": "+2", "metals_about_the_vacant_site_in_the_perfect_film": "In2Ga", "atoms_within_4_Å_of_the_defect_or_described_below,_by_their_numbers_in_this_cell,_xyz_in_Å": "the vacant site: 0.00 0.00 0.00; O 143: 0.05 -0.12 -2.21; In 15: 0.56 2.40 0.30; In 14: 1.69 -1.71 0.91; O 74: -0.27 -2.38 0.93; Ga 37: -1.71 -0.12 -1.95; O 113: 2.24 1.33 -0.43; O 99: 1.69 -0.14 2.19; O 136: -2.69 0.52 -0.58; O 101: -1.27 2.42 1.24; O 78: 2.09 -1.91 -1.14; Ga 38: -2.68 1.24 1.10; Zn 65: -1.74 -1.77 1.98; O 145: -0.32 2.73 -1.67; Zn 52: 2.91 -0.23 -1.57; O 85: -2.14 -1.96 -1.80; Zn 70: -0.94 -3.23 -0.66; Zn 50: 0.90 -1.88 -2.73; In 17: 1.06 1.71 -2.83; Zn 55: 0.57 0.06 3.70; O 154: -3.16 -0.37 2.01; O 82: 2.16 2.67 1.99; In 8: 3.46 0.98 1.75", "atoms": [{"line": "O 1s of atom 143", "is": "the most changed O within 4 Å", "neighbours_(and_how_many_O_each_metal_has)": "Ga at 1.78 Å (4 O), Zn at 2.02 Å (4 O), In at 2.18 Å (5 O)", "from_the_defect_Å": 2.22, "in_the_perfect_film": "Ga at 1.85 Å (4 O), Zn at 2.03 Å (4 O), Zn at 2.07 Å (4 O), Zn at 2.09 Å (4 O)", "moved_from_there_Å": 1.35, "initial-state_shift_in_r²SCAN_eV": -0.37, "of_which_the_change_from_the_perfect_film_eV": -0.66, "shift_with_the_hole_eV": {"r²SCAN": -0.37, "LAK": -0.37, "HSE06": -0.39}}, {"line": "In 3d of atom 17", "is": "the most changed metal within 4 Å", "neighbours": "O at 2.08, 2.08, 2.18, 2.18 and 2.25 Å; nearest metal Zn at 2.96 Å", "from_the_defect_Å": 3.48, "in_the_perfect_film": "O at 2.07, 2.11, 2.11, 2.18 and 2.34 Å; nearest metal Zn at 2.95 Å", "moved_from_there_Å": 0.73, "initial-state_shift_in_r²SCAN_eV": 0.08, "of_which_the_change_from_the_perfect_film_eV": -0.42, "shift_with_the_hole_eV": {"r²SCAN": 0.05, "LAK": 0.03, "HSE06": 0.05}}], "other_atoms_within_4_Å": {"columns": "the atom (and its neighbours), its distance from the defect in Å, its initial-state shift in r²SCAN, and the change in that from the perfect film, in eV", "rows": ["In 15 (5 O, was 6 O) 2.48 0.55 0.36", "In 14 (5 O) 2.57 0.29 0.30", "O 74 (InZn2, was In2Zn2) 2.57 0.13 0.07", "Ga 37 (4 O) 2.60 0.05 0.31", "O 113 (In3Zn) 2.64 -0.01 0.28", "O 99 (In2Zn) 2.77 -0.05 0.31", "O 136 (Ga2Zn) 2.80 -0.11 0.28", "O 101 (InGaZn) 3.00 0.08 0.39", "O 78 (InZn3) 3.05 0.13 -0.20", "Ga 38 (4 O) 3.15 0.06 0.18", "Zn 65 (4 O) 3.18 0.36 0.11", "O 145 (In2Ga) 3.22 0.12 -0.12", "Zn 52 (4 O) 3.31 0.12 0.10", "O 85 (GaZn3) 3.42 0.30 0.17", "Zn 70 (4 O) 3.43 -0.08 -0.04", "Zn 50 (4 O) 3.44 -0.12 -0.30", "Zn 55 (4 O) 3.75 -0.15 0.10", "O 154 (Ga2Zn2) 3.76 1.03 0.10", "O 82 (In2Ga2) 3.97 0.56 0.34", "In 8 (6 O) 4.00 0.07 0.32"]}, "initial-state_shifts_in_r²SCAN_of_the_cell's_95_O": {"mean_change_from_the_perfect_film_of_the_11_within_4_Å_eV": 0.09, "greatest_eV": {"here": 1.15, "at_the_same_sites_in_the_perfect_film": 0.93}, "number_over_+0.8_eV": {"here": 3, "at_the_same_sites_in_the_perfect_film": 2}}, "rough_addition_to_the_shifts_beside_the_defect_if_it_were_alone,_with_no_background_or_free_carriers,_as_a_point_charge_in_the_film's_calculated_static_permittivity_eV": 0.41, "mean_seconds_for_one_hole_on_16_vCPUs,_with_the_last_two_starting_from_r²SCAN's_orbitals": {"the start in PBEsol": 190, "r²SCAN": 299, "LAK": 302, "HSE06": 1795}, "run_times": ["r²SCAN ground state, with core levels and field gradients, in VASP, 2 runs (167 to 168 atoms): 926 to 1,107 s each on 16 vCPUs (AMD EPYC).", "single points with a core hole in r²SCAN, then LAK, then HSE06, in VASP, 2 runs (167 atoms): 2,477 to 2,696 s each on 16 vCPUs (AMD EPYC, Intel Xeon).", "LAK ground state, with core levels and field gradients, in VASP (167 atoms): 720 s on 16 vCPUs (AMD EPYC).", "HSE06 ground state, with core levels and field gradients, in VASP (167 atoms): 3,059 s on 16 vCPUs (AMD EPYC)."]}